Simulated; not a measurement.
{"formula": "Al2Si2O7", "space_group": "C2/m", "property": "point defect", "of": {"defect": "Al on Si's site"}, "method": {"name": "r²SCAN supercell at one k-point, searched from several starting structures in PBEsol, corrected for its size, and set against HSE06's band edges", "program": "VASP 6.6.1, with our DFT code for the band edges and the permittivity, and pydefect 0.10.1 for the correction"}, "notes": ["Charges from +3 to −1 were calculated, in a supercell of 88 atoms whose images lie 9.7 Å apart. There, at one mean-value k-point, away from Γ, VASP relaxed 15 defect structures with PBEsol, and then, with r²SCAN, the best at each charge that the defect held. A relaxation stops, often at its first step in the second functional, once it is predicted to gain under 4 meV more in the first or 8 meV in the second, and that gain is counted. One that runs out of steps may have up to 50 meV left. The size correction (after Kumagai and Oba) uses a static permittivity of 7.7 to 18.7 by axis.", "The remaining notes are on the crystal's structure and ground state.", "The gap in r²SCAN is typically 20 to 30% too narrow, by our tests."], "caution": "Some of these results are doubtful; see the notes after them.", "structure": {"cell": {"a": 6.014, "b": 7.963, "c": 4.63, "beta": 104.07}, "sites": [["Al", "4g", 0, 0.3137, 0], ["Si", "4i", 0.233, 0, 0.4004], ["O", "2c", 0, 0, 0.5], ["O", "4i", 0.413, 0, 0.7333], ["O", "8j", 0.2307, 0.1702, 0.2038]], "relaxed_in": "r²SCAN", "starting_structure": "a calculated one from the Open Quantum Materials Database"}, "values": {"host_band_gap_eV": 7.29, "stable_charges": null, "transition_levels": [{"charges": "+2/+1", "above_valence_band_eV": null, "below_conduction_band_eV": null}, {"charges": "+1/0", "above_valence_band_eV": null, "below_conduction_band_eV": null}, {"charges": "0/-1", "above_valence_band_eV": 1.98, "below_conduction_band_eV": 5.32}], "formation_energy_with_fermi_level_at_valence_band_top_eV": {"+2": -0.98, "+1": null, "0": 1.51, "-1": 3.49}, "formation_energy_with_fermi_level_in_mid_gap_eV": -0.16, "growth_for_these_energies": {"favours_the_defect": "most", "chemical_potentials_from_elements_at_0_K_eV": {"Al": -6.64, "Si": -6.86}, "in_equilibrium_with": ["the phases into which the crystal would decompose, in its place", "O₂ gas at 1000 K and 1 bar", "solid SiO₂ from the Materials Project", "solid Al₂SiO₅ from the Materials Project"]}, "opposite_growth": {"chemical_potentials_from_elements_at_0_K_eV": {"Al": -1.5, "Si": 0.0}, "in_equilibrium_with": ["the phases into which the crystal would decompose, in its place", "elemental Si", "solid SiO₂ from the Materials Project", "solid Al₂SiO₅ from the Materials Project"], "adds_to_formation_energy_eV": 1.72}, "unpaired_electrons": {"+2": 1, "+1": 0, "0": 1, "-1": 0}, "capture_of_a_carrier": {"charge_before": 0, "captures": "electron", "zero_phonon_line_eV": 5.32, "relaxation_energy_eV": 1.4, "mean_phonon_energy_meV": 77, "huang_rhys_factor": null, "classical_barrier_to_nonradiative_capture_eV": 2.76, "emission_peak_if_radiative_eV": 3.92, "emission_width_at_300_K_eV": 0.81}}, "ground_state": {"method": "r²SCAN", "program": "our DFT code", "energy_above_hull_meV_per_atom": 81, "magnetic_order": "none"}, "notes_on_the_results": {"notes": ["The perfect crystal gains by a distortion that a defect or a carrier set off in another calculation, so it is probably unstable at 0 K, and these numbers are for the undistorted form.", "Aligned by the mean electrostatic potential, HSE06's valence-band top lies 0.89 eV below r²SCAN's, and its conduction-band bottom 0.18 eV above r²SCAN's, whose gap is 6.23 eV with the supercell's settings. Unless it is said below, a deep level stays put while those edges move, so its depth changes by that edge's shift.", "At a charge of −1, it has 5 O at 1.70 to 2.05 Å, where Si had 4 O at 1.58 to 1.65 Å. At a charge of 0, with one unpaired electron and 72% of the atoms' spin on two O, it has 5 O at 1.71 to 1.98 Å, where Si had 4 O at 1.58 to 1.65 Å. At a charge of +2, with one unpaired electron and 85% of the atoms' spin on two O, it has 5 O at 1.69 to 1.88 Å, where Si had 4 O at 1.58 to 1.65 Å, and lies 0.3 Å off the site, and one O atom has moved 1.0 Å off its site, and two O have formed a bond of 1.38 Å.", "At a charge of +1 it or the atoms near it can rearrange, but the best such structure that was found misses being stable by 0.16 eV where it comes nearest: it has 5 O at 1.70 to 1.86 Å, where Si had 4 O at 1.58 to 1.65 Å, and lies 0.4 Å off the site, and one O atom has moved 0.8 Å off its site, and two O have formed a bond of 1.52 Å.", "These energies put the crystal 81 meV per atom above its competing phases of other formulas, so it is taken as level with them, which narrows the chemical potentials' range or fixes them.", "At a charge of 0 the defect can capture an electron from the conduction-band bottom, which frees 5.32 eV. The atoms then move, by 8.0 amu^½ Å in mass-weighted distance, and give 1.40 eV to phonons, so the emission peaks at 3.92 eV. Of that relaxation, 0.52 eV is the correction for the cell's size, mostly for the ions' polarisation beyond it. The motion and its forces are only those within the cell. By the forces that set off that motion, the phonons' mean energy is 77 meV, and so the Huang–Rhys factor is 18. That makes the band 0.77 eV wide at half its height in the cold, and 0.81 eV at 300 K. The two states' parabolas cross 2.8 eV up, which is the classical barrier to capture without light. Any error in HSE06's gap passes into these energies. Stiff modes rule the phonons' mean energy, and far softer ones the atoms' motion, so that Huang–Rhys factor can't be trusted. The electron is taken from its band's edge, though by this method it first traps itself in this crystal, by perhaps 0.16 eV, which would lower the zero-phonon line by as much. In our tests in GaN, this method's emission peaks were 0.15 to 0.9 eV too low.", "The closed shell at a charge of +1 came out unstable beside a stable open one, from whose structure it wasn't started. So a lower form or spin of it may have been missed, and its energy and levels aren't settled.", "These numbers aren't settled, and are only for information. The charges that came out stable are +2, 0 and −1. With the Fermi level at the valence-band top, the formation energy came out at 0.42 eV at a charge of +1. Counted from the valence-band top, the runs put the level (+2/0) at 1.25 eV.", "With the Fermi level at the valence-band top, the formation energy is 1.01 eV at a charge of +3. By these runs that charge is never stable, and in a larger cell the defect may not keep it.", "O₂ is taken as no richer than at 1000 K and 1 bar, and all else is at 0 K. With the Fermi level less than 0.49 eV above the valence-band top, or less than 3.80 eV below the conduction-band bottom, its energy is below zero, so it would form until it had pushed the Fermi level back. No growth is in equilibrium with so unstable a crystal. Its own atoms' chemical potentials are on average 0.08 eV higher than those that are used, and one element's may be many times that, which would shift the formation energies, but not the levels.", "Only the nearest neighbours are listed, so longer bonds may be left out. HSE06 often makes so wide a gap too narrow, by a few tenths of an eV or, in the widest, by over 2 eV, so levels may lie further from one edge or both than is given, and one just inside the true gap may be missed. The edges' error also passes into the formation energies of charged states, and of those with a shallow or localised carrier.", "The remaining notes are on the crystal's structure and ground state.", "Another structure of this formula, one from the Materials Project in space group C2/c, lies 73 meV per atom below the crystal."], "on_the_method": {"known_error": "This sort of defect wasn't checked systematically, but donors' levels deeper than 0.1 eV were 0.4 eV from measured ones on average, and anion vacancies' 0.6 eV; formation energies were 0.5 eV off for Schottky and Frenkel pairs, nearly all in halides, and a like calculation of neutral oxygen vacancies was 0.8 eV off."}}, "run_times": {"this_property": ["Our DFT code, r²SCAN single point (11 atoms, 80 k-points): 5 s on 4 vCPUs (AMD EPYC).", "Our DFT code, HSE06 single point with band energies (11 atoms, 48 k-points, bands at 1 k-point): 17 s on 16 vCPUs (AMD EPYC).", "Our DFT code, r²SCAN single point with band energies (11 atoms, 192 k-points, bands at 4 k-points): 8 s on 4 vCPUs (AMD EPYC).", "Our DFT code, r²SCAN DFPT Γ-point phonons, permittivity and Born charges with their ground state (11 atoms, 80 k-points, further k-points of its own for the field's response): 12 s on 16 vCPUs (AMD EPYC).", "pydefect, finite-size charge corrections, 18 runs: 2 to 3 s each on 4 vCPUs (AMD EPYC), summing to 41 s.", "Its runs, timed or not, include those on the perfect crystal, and any on an element, but not those behind its hull of competing phases."]}}